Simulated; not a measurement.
{"step": "CH2CCH* → CHCCH* + H*", "face": "ε-TaN(10-11)", "about": "Part of a network of reactions for the thermal atomic layer deposition of TaN on itself. The slab was cut from the crystal at rev-vdW-DF2's lattice (a = 5.210, c = 2.913 Å), and is 9.2 Å thick, with its lowest 58% of atoms held and N outermost. In rev-vdW-DF2 it had the lowest surface energy of 12 endings with the film's own formula, of 4 low-index faces that aren't polar, each in its smallest cell. In rev-vdW-DF2's tests of this slab with Cl, CO and an adatom, a finer k-mesh than the energies' moved an energy of adsorption by up to 0.02 eV (0.7%), a wider cell (where the site was the same) by 0.006 eV (0.3%), and more held layers by 0.03 eV (1.1%), where the percentages are of those energies' mean size. Vibrations are taken on a rigid slab, so by the reduced mass the stretch of a bond to one of its N, other than H's, can be a quarter or more too low. The film is taken to be this form of the crystal, though it may grow in another, or be amorphous.", "method": "Plane-wave PAW DFT in our DFT code. rev-vdW-DF2 made the structures and vibrations, from starts that learned potentials proposed, and r²SCAN+rVV10, optB88-vdW and RPBE are single points on those structures. optB88-vdW is close kin to rev-vdW-DF2, so their agreement shows little, and RPBE has no dispersion, so it binds large fragments too weakly. A star marks what is adsorbed. Each fragment is alone in its cell on a clean face, where a film that grows is crowded and rough. Energies are electronic, with no zero-point energy unless they say so. The slab is Ta48N48, with its lowest 56 atoms held, in a cell of 1.12 nm² by 25 Å, with a dipole correction. Its k-mesh is 2×2 shifted for structures and 3×3 shifted for energies, which are extrapolated from a Gaussian smearing of 0.2 eV. Each energy had a search for lower electronic states. rev-vdW-DF2's also tested for a magnet, and the other methods have spin only where it found one. Wavenumbers are with the slab held still, so by the reduced mass the stretch of a bond to one of its atoms is too low, by up to about half where that atom is much the lighter. Reactants and products are each at their lowest found, and apart, from runs that aren't among those timed here. Atoms count as bonded within 1.22 times the sum of their covalent radii plus 0.1 Å, and hollows of different stacking aren't told apart.", "search": "The learned potential PET-MAD began 18 scans and 40 guesses with the bonds half made, and refined the lowest, which it also tried at 24 other places. Another learned potential climbed from 32 copies of the lowest tops. DFT tried 2 of the lowest paths, and a lower one may exist. Moves between sites and conformers are taken to be faster than the step. One calculator jumped between all these structures, which is the likely cause of any warning on its trajectory's energy.", "known_errors": ["Against 15 barriers of small molecules on Ru, Rh, Ir and NiAl, derived from measurements (three are those of functionals that match molecular beams, one of them RPBE), the mean absolute error was 0.41 eV (46% of the mean size) in rev-vdW-DF2, 0.50 (55%) in r²SCAN+rVV10, 0.35 (39%) in optB88-vdW and 0.16 (18%) in RPBE. On average rev-vdW-DF2 put the 7 from the gas 0.56 eV (77%) too low, the 5 splittings on the surface 0.29 eV (31%) too low and the 3 recombinations 0.28 eV (22%) too high. In rev-vdW-DF2, 29 differences between them of over 0.2 eV (0.87 on average) were 58% off, and 86% had the right sign. So rev-vdW-DF2 missed our pass mark (0.2 eV and 25%, with differences under 50% off and 85% right in sign). RPBE met it. Trends between faces are barely tested. No measured case had a halogen, a precursor or a large ligand, or was on Mo or a silicide.", "A random 162 steps were searched again on PET-MAD alone, about three times as hard and from another seed. In rev-vdW-DF2 its top was over 0.1 eV lower (about 14% of a typical barrier) in 24, and that much higher in 11. Only 10 of the lower ones were converged saddles that lead to the products, and those were at most 0.5 eV lower.", "As a test of the program alone, VASP made r²SCAN+rVV10 single points on the same structures for 1099 steps of smaller fragments without spin. Its barriers differed from our DFT code's by a mean 0.004 eV (0.6% of their mean size), and by at most 0.03."], "outcome": "The top is a saddle that was converged on DFT's forces, with a negative curvature along its mode. DFT relaxations from its two sides gave the structures before and after it. Those could stop at 0.05 eV/Å, so either may be a shelf and no true minimum.", "top_above_the_reactants_eV": {"rev-vdW-DF2": 1.7, "r²SCAN+rVV10": 1.79, "optB88-vdW": 1.74, "RPBE": 1.72, "range": "0.09 eV, 5% of their mean size (0.09 eV without RPBE)"}, "reaction_energy_eV": {"rev-vdW-DF2": 0.19, "r²SCAN+rVV10": 0.3, "optB88-vdW": 0.27, "RPBE": 0.26, "range": "0.11 eV, 43% of their mean size (0.11 eV without RPBE)", "signs": "agree"}, "rates": {"about": "By transition-state theory, at kT/h over the highest in free energy of the top and the two sides, with no tunnelling, diffusion or count of equivalent paths. Where two fragments meet, a constant is per site, and is to be multiplied by both coverages. The adsorbate's atoms vibrate harmonically on a rigid slab, with imaginary modes and those under 50 cm⁻¹ raised to that, which understates the entropy of what is loosely bound.", "°C": [200, 300, 400], "forward": {"rev-vdW-DF2_zero_point_change_to_the_top_eV": -0.19, "rev-vdW-DF2_prefactor_over_the_top_at_300_°C_per_s": "1.9e+13", "log10_rate_constant_per_s": {"rev-vdW-DF2": [-3.0, -0.1, 2.0], "r²SCAN+rVV10": [-3.9, -0.8, 1.4], "optB88-vdW": [-3.3, -0.4, 1.8], "RPBE": [-3.2, -0.2, 1.9], "range": [0.9, 0.7, 0.6], "range_without_RPBE": [0.9, 0.7, 0.6]}}, "backward": {"rev-vdW-DF2_zero_point_change_to_the_top_eV": -0.11, "rev-vdW-DF2_prefactor_over_the_top_at_300_°C_per_s": "4.0e+13", "log10_rate_constant_per_s": {"rev-vdW-DF2": [-1.5, 1.2, 3.2], "r²SCAN+rVV10": [-1.2, 1.4, 3.3], "optB88-vdW": [-1.0, 1.7, 3.5], "RPBE": [-1.0, 1.7, 3.5], "range": [0.5, 0.5, 0.3], "range_without_RPBE": [0.5, 0.5, 0.3]}}}, "in_rev-vdW-DF2": {"apart": {"CH2CCH*": "C to 2 Ta; C to 3 Ta; C to 1 Ta", "CHCCH*": "C to 2 Ta; C to 3 Ta; C to 1 N and 2 Ta", "H*": "H to 2 Ta"}, "along_the_path": {"before": {"eV_against_the_top_on_the_structures_mesh": -1.73, "parting_C4–H6_Å": 1.1, "bonded": "C to 2 Ta; C to 3 Ta; C to 1 Ta"}, "top": {"eV_against_the_top_on_the_structures_mesh": 0.0, "parting_C4–H6_Å": 1.61, "bonded": "C to 2 Ta; C to 3 Ta; C to 1 Ta; H to 1 Ta"}, "after": {"eV_against_the_top_on_the_structures_mesh": -1.47, "parting_C4–H6_Å": 3.15, "bonded": "C to 2 Ta; C to 3 Ta; C to 1 Ta; H to 2 Ta"}}, "at_the_top": {"bonds_to_the_slab_Å": {"C1–Ta(s)": [2.13, 2.48], "C3–Ta(s)": [2.3, 2.33, 2.58], "C4–Ta(s)": [2.12], "H6–Ta(s)": [1.86]}, "own_bonds_Å": {"C1–H2": 1.11, "C1–C3": 1.45, "C3–C4": 1.39, "C4–H5": 1.09}, "bader_charge_e": -1.71, "bader_charges_e": {"C1": -0.72, "H2": 0.04, "C3": -0.61, "C4": -0.31, "H5": 0.07, "H6": -0.2}, "work_function_eV": {"clean": 4.28, "with_it": 4.32}, "d_band_centre_of_the_bonded_atoms_when_clean_eV": 0.9, "largest_move_of_a_slab_atom_Å": 0.19, "wavenumbers_cm-1": "1036i 156 230 325 353 385 452 513 653 730 745 953 997 1072 1325 1643 2890 3099", "structure_Å": "C1 0.00 0.00 0.78; H2 0.43 0.27 1.77; C3 -0.49 -1.36 0.68; C4 -0.68 -2.51 1.44; H5 -0.93 -2.58 2.50; H6 0.29 -3.79 1.35; Ta(s) 1.23 -0.88 -1.18; Ta(s) -0.06 1.71 -0.50; Ta(s) -2.18 -0.87 -0.80; Ta(s) -0.11 -3.37 -0.41"}}, "run_times": ["a search for a fragment's poses with the learned potential PET-MAD (102 atoms): 510 s on 16 vCPUs (Intel Xeon).", "a search for a step's saddles with the learned potential PET-MAD (102 atoms): 988 s on 16 vCPUs (Intel Xeon).", "rev-vdW-DF2 search for a saddle and its ends in our DFT code, with the learned potential PET-MAD choosing the steps (102 atoms): 1,195 s on 16 vCPUs (Intel Xeon).", "rev-vdW-DF2 relaxation of a slab in our DFT code (96 atoms): 72 s on 16 vCPUs (AMD EPYC).", "rev-vdW-DF2 single point on a slab in our DFT code, with a search for lower electronic states, 3 runs (96 to 102 atoms): 51 to 1,266 s each on 16 vCPUs (Intel Xeon).", "r²SCAN+rVV10 single point on a slab in our DFT code, with a search for lower electronic states, 2 runs (96 to 102 atoms): 514 to 543 s each on 16 vCPUs (Intel Xeon).", "optB88-vdW single point on a slab in our DFT code, with a search for lower electronic states, 2 runs (96 to 102 atoms): 78 to 177 s each on 16 vCPUs (AMD EPYC, Intel Xeon).", "RPBE single point on a slab in our DFT code, with a search for lower electronic states, 2 runs (96 to 102 atoms): 153 to 154 s each on 16 vCPUs (Intel Xeon).", "searches for saddles and their ends with a learned potential, and not DFT (102 atoms): 21 s on one shared H100.", "rev-vdW-DF2 force constants of an adsorbate by finite differences in our DFT code (102 atoms): 1,015 s on 16 vCPUs (AMD EPYC)."]}